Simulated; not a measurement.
{"formula": "FrBrF2", "space_group": "R-3m", "property": "spin–orbit splittings at the band edges", "method": {"name": "r²SCAN with spin–orbit coupling", "program": "dft", "known_error": "In our tests on 11 semiconductors with no atom heavier than tellurium, r²SCAN's split-off energies were typically 5% under the measured ones (in Carrier and Wei, arXiv:cond-mat/0403409), while its gaps are usually too narrow, and its spin splittings have had only one test against measurement (Sakano et al., arXiv:1205.3005)."}, "notes": ["The bands, and so the gap, were made self-consistent with spin–orbit coupling, with no atom moved.", "The crystal has an inversion, which with time reversal keeps every level twofold, so no band's spins are split.", "Coordinates of k are in the reciprocal axes of the conventional cell.", "The remaining notes are on the crystal's structure and ground state.", "Nearly all the compounds of Fr from which the hull is built are copies of like elements' compounds, so a missing competing phase is likelier than usual.", "The gap of a halide in r²SCAN is typically 25 to 35% too narrow, by our tests.", "With spin–orbit coupling a gap in r²SCAN is usually too narrow, so it needn't be nearer the real one than the gap without."], "structure": {"cell": {"a": 5.112, "c": 17.425}, "sites": [["Fr", "3a", 0, 0, 0], ["Br", "3b", 0, 0, 0.5], ["F", "6c", 0, 0, 0.3868]], "relaxed_in": "r²SCAN", "starting_structure": "a guess, made by putting other elements into another crystal's structure, with its cell estimated from like compounds, by learned potentials and a fit to DFT's volumes"}, "values": {"r²SCAN_gap_without_the_coupling_eV": 3.68, "r²SCAN_gap_with_the_coupling_eV": 3.54, "valence_top_at": "Γ", "conduction_bottom_at": "zone-boundary point k = (0, 0, 1.5)", "valence_spin_splitting_meV": 0, "valence_spin_splitting_coefficient_α_eV_Å": 0, "conduction_spin_splitting_meV": 0, "conduction_spin_splitting_coefficient_α_eV_Å": 0}, "ground_state": {"method": "r²SCAN", "program": "dft", "energy_above_hull_meV_per_atom": 0, "magnetic_order": "none"}, "notes_on_the_results": {"notes": ["Without the coupling, neither edge is a threefold level that lies clear of the other bands, so no split-off energy is given."]}, "run_times": {"this_property": ["r²SCAN+SOC single point with band energies (4 atoms, 108 k-points, with a search for the band edges over many further k-points): 9 s on 16 vCPUs (Intel Xeon)."]}}